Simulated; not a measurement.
{"film": "amorphous In–Zn oxide (In:Zn = 1:5)", "defect": "an oxygen vacancy", "method": "Plane-wave PAW DFT in VASP 6.6.1, with the potentials In_d, Ga_d_GW, Zn, O and H, at 450 eV, in a periodic amorphous cell of about 72 metal atoms, made self-consistent at the one k-point (¼, ¼, ¼). Each run begins with a rough one in PBEsol, which in a charged cell gives a BRMIX warning, as it starts from neutral atoms. Every run is a single point at a structure that r²SCAN relaxed in our DFT code, in a cell that a learned potential had quenched. A defect's structure is a minimum from a search about one site. It needn't be the lowest there, nor its charge the stable one. The cell has one defect for about 100 O, and a uniform background cancels any charge. Its O are matched to the perfect film's by the least movement, which also names any vacant site, and a distance from the defect is from the nearest of that site and its H. The O K edge is the absorption of X-rays by one O's 1s electron, in the dipole approximation, as the mean of three polarisations. The cell is made self-consistent, without spin, with a whole 1s electron or half of one taken from that O and from the cell, in the meta-GGA r²SCAN or LAK. With that density held, the empty levels are found at four special k-points. A line's energy is its level, plus the cost in total energy of the whole hole in the same functional, plus one constant for each method, which puts crystalline ZnO's highest peak at 537.6 eV, the median of seven published spectra, which span 1.1 eV. Lines are Gaussians, 1 eV wide at half height, and there are no vibrations or excitations of a second electron. Everything is for 528 to 548 eV. The edge is where the cross-section first reaches 0.25 Mb, the mean energy is weighted by it, and a peak is a maximum that stands out by 3% of the highest. An initial-state shift is the depth of r²SCAN's 1s level with no hole, less the mean in the perfect cell. For that, the levels of the half of the atoms that lie furthest from the defect are aligned with the perfect cell's. The O is the hydroxyl's, or at a vacancy the one within 4 Å whose level the vacancy changes most, up or down. It's compared with the O at the same site of the perfect film. A film's spectrum would be the mean over all its O. The initial-state shifts aren't corrected for the charged defect's periodic images or background. In, Ga and Zn count as bonded to O within 2.65, 2.35 and 2.5 Å, and to H within 2.45, 2.2 and 2.25, and H to O within 1.3.", "film's_making": "The film is modelled by 6 cubic, periodic and stoichiometric cells of 150 atoms, with no surface and no hydrogen of their own. A learned potential cooled each from a melt, at 30 K/ps from 1,900 to 700 K, at no pressure. Most compositions were cooled more slowly, but those like this one then tend to crystallise. 2 more of this film's cells were dropped for beginning to crystallise. r²SCAN relaxed the cells to zero pressure, though a cube keeps a shear stress of about 1 GPa, and aged them: it put a vacancy (neutral, and +2) or a proton at each O, or a hydride beside each metal atom, relaxed, undid that and relaxed again, and kept any form that was over 0.04 eV lower with no O–O or metal–metal bond. A wider search can still find lower ones. A sputtered or ALD film isn't made so, and its structure may differ.", "known_errors": "At three sites in r²SCAN with a whole hole, a 3×3×3 mesh in place of the four k-points changed the cross-section by 1% on average, and moved the edge and peaks by at most 0.1 eV, though a faint peak can come or go. No larger cell was tried, and no second code has repeated a spectrum.", "lab_check": "Six measured peaks of crystalline β-Ga₂O₃, In₂O₃ and Mg(OH)₂ were compared with our nearest ones. On the scale that we had fixed beforehand, from the highest peaks of ZnO and MgO, r²SCAN's with a whole hole were 1.0 eV off on average, or 30% of the peaks' spacing, which misses our bar of 15%. That matched different peaks of MgO, so after seeing the spectra we set the scale here on ZnO alone. On it the miss is 0.5 eV (15%) with a whole hole in either functional, which is no fresh test. Half a hole does as well on the oxides, but gives no separate first peak in the hydroxide. The heights weren't checked, and we found no measured spectrum of a film like these or of a defect.", "series": "O K edges: oxygen vacancies in amorphous In–Zn oxide (In:Zn = 1:5)", "cell": {"name": "cell 1, site 141", "atoms_with_no_defect": "In12 Zn60 O78", "side_Å": 12.31, "film's_density_g/cm³": 5.92}, "charge": "+2", "metals_about_the_vacant_site_in_the_perfect_film": "In3", "atoms_within_4_Å_of_the_defect_or_described_below,_by_their_numbers_in_this_cell,_xyz_in_Å": "the vacant site: 0.00 0.00 0.00; In 2: -1.75 -0.83 0.89; O 140: -0.09 -0.72 2.05; In 7: 1.80 -1.01 1.06; O 115: -2.05 -0.67 -1.12; O 77: 2.29 0.82 0.16; In 10: 1.18 2.53 0.88; Zn 21: 2.03 1.21 -1.73; Zn 19: -0.84 -0.15 -2.93; O 112: 2.18 -2.08 -0.72; O 91: 1.25 -0.03 -2.93; Zn 25: -2.77 1.31 -1.02; O 110: -2.97 0.91 1.01; O 72: 1.30 1.59 2.74; O 102: 1.47 2.99 -1.11; O 127: -0.72 3.32 1.32; Zn 18: 0.01 0.47 3.62; O 132: -0.71 -2.18 -2.95; In 6: 1.49 -2.24 -2.69; O 96: -2.07 1.36 -3.02; O 123: 1.90 -2.94 1.85", "about_this_form": ["The film doesn't go back once this defect is undone, so its changes include a lasting rearrangement."], "O": "atom 132", "is": "the most changed O within 4 Å", "neighbours_(and_how_many_O_each_metal_has)": "Zn at 1.97 Å (4 O), Zn at 2.03 Å (5 O), In at 2.21 Å (6 O), In at 2.22 Å (6 O)", "from_the_defect_Å": 3.74, "in_the_perfect_film": "Zn at 2.01 Å (4 O), Zn at 2.01 Å (4 O), In at 2.16 Å (5 O), In at 2.27 Å (6 O)", "moved_from_there_Å": 0.32, "initial-state_shift_in_r²SCAN_eV": -0.55, "of_which_the_change_from_the_perfect_film_eV": -0.57, "absorption_in_the_perfect_film": {"cross-section_in_Mb_at_every_0.5_eV_from_528_eV": {"r²SCAN, whole hole": "0.00 0.00 0.00 0.00 0.00 0.02 0.06 0.18 0.39 0.56 0.71 0.95 1.02 0.85 0.75 0.76 0.83 0.97 1.02 0.99 0.92 0.81 0.62 0.50 0.41 0.35 0.31 0.25 0.22 0.22 0.23 0.26 0.29 0.32 0.33 0.34 0.38 0.41 0.42 0.44 0.46", "r²SCAN, half a hole": "0.00 0.00 0.00 0.00 0.02 0.06 0.13 0.26 0.38 0.48 0.72 0.99 1.02 0.87 0.78 0.79 0.92 1.05 1.20 1.31 1.29 1.09 0.86 0.70 0.59 0.50 0.38 0.31 0.29 0.29 0.30 0.32 0.36 0.36 0.37 0.40 0.43 0.45 0.48 0.51 0.51", "LAK, whole hole": "0.00 0.00 0.00 0.00 0.00 0.02 0.07 0.19 0.41 0.57 0.72 0.96 1.00 0.83 0.75 0.76 0.82 0.94 0.96 0.92 0.87 0.76 0.59 0.47 0.39 0.34 0.30 0.25 0.22 0.22 0.23 0.25 0.28 0.31 0.32 0.34 0.38 0.40 0.43 0.44 0.46"}, "peaks_in_eV_(and_Mb)": {"r²SCAN, whole hole": "533.8 (1.03), 536.9 (1.02)", "r²SCAN, half a hole": "533.8 (1.05), 537.7 (1.32)", "LAK, whole hole": "533.8 (1.02), 536.8 (0.96)"}, "edge_eV": {"r²SCAN, whole hole": 531.69, "r²SCAN, half a hole": 531.46, "LAK, whole hole": 531.65}, "mean_energy_eV": {"r²SCAN, whole hole": 538.25, "r²SCAN, half a hole": 538.42, "LAK, whole hole": 538.22}}, "absorption_with_the_defect": {"cross-section_in_Mb_at_every_0.5_eV_from_528_eV": {"r²SCAN, whole hole": "0.00 0.00 0.00 0.00 0.02 0.05 0.11 0.23 0.35 0.50 0.74 0.98 0.93 0.73 0.65 0.63 0.71 0.87 1.00 0.91 0.78 0.78 0.84 0.81 0.66 0.45 0.32 0.29 0.29 0.29 0.28 0.28 0.30 0.33 0.32 0.34 0.36 0.39 0.42 0.43 0.42", "r²SCAN, half a hole": "0.00 0.00 0.01 0.02 0.05 0.11 0.18 0.25 0.34 0.52 0.80 0.99 0.87 0.75 0.70 0.72 0.81 0.97 1.07 1.03 0.98 1.01 1.11 1.13 0.87 0.55 0.44 0.41 0.39 0.36 0.35 0.38 0.40 0.37 0.37 0.39 0.41 0.45 0.47 0.47 0.47", "LAK, whole hole": "0.00 0.00 0.00 0.00 0.02 0.06 0.12 0.24 0.35 0.50 0.75 0.96 0.89 0.71 0.64 0.63 0.70 0.85 0.94 0.85 0.73 0.75 0.81 0.78 0.63 0.43 0.30 0.28 0.28 0.28 0.28 0.28 0.31 0.33 0.32 0.33 0.35 0.38 0.42 0.43 0.42"}, "peaks_in_eV_(and_Mb)": {"r²SCAN, whole hole": "533.7 (1.00), 537.0 (1.00), 539.1 (0.84)", "r²SCAN, half a hole": "533.5 (0.99), 537.0 (1.07), 539.3 (1.15), 543.9 (0.40)", "LAK, whole hole": "533.6 (0.98), 537.0 (0.94), 539.1 (0.81)"}, "edge_eV": {"r²SCAN, whole hole": 531.59, "r²SCAN, half a hole": 531.46, "LAK, whole hole": 531.56}, "mean_energy_eV": {"r²SCAN, whole hole": 538.41, "r²SCAN, half a hole": 538.57, "LAK, whole hole": 538.4}}, "change_from_the_perfect_film_eV": {"edge": {"r²SCAN, whole hole": -0.1, "r²SCAN, half a hole": 0.01, "LAK, whole hole": -0.08}, "mean energy": {"r²SCAN, whole hole": 0.16, "r²SCAN, half a hole": 0.15, "LAK, whole hole": 0.18}}, "run_times": ["r²SCAN ground state, with core levels and field gradients, in VASP, 2 runs (149 to 150 atoms): 398 to 479 s each on 16 vCPUs (AMD EPYC, Intel Xeon).", "r²SCAN single point with a core hole, and its absorption at that density, in VASP, 2 runs (149 to 150 atoms): 900 to 1,660 s each on 16 vCPUs (AMD EPYC, Intel Xeon).", "r²SCAN single point with half a core hole, and its absorption at that density, in VASP, 2 runs (149 to 150 atoms): 1,087 to 1,472 s each on 16 vCPUs (AMD EPYC).", "LAK single point with a core hole, and its absorption at that density, in VASP, 2 runs (149 to 150 atoms): 1,727 to 2,082 s each on 16 vCPUs (AMD EPYC, Intel Xeon).", "LAK ground state, with core levels and field gradients, in VASP, 2 runs (149 to 150 atoms): 378 to 627 s each on 16 vCPUs (AMD EPYC)."]}